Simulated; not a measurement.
{"formula": "AgMnF5", "space_group": "P-1", "property": "magnetic moments under pressure", "method": {"name": "r²SCAN+U (U = 1.7 eV on Mn), from cells of slightly less and more volume with the shape and atoms relaxed, at 0 K", "program": "dft", "known_error": "In our tests of r²SCAN on three strongly magnetic metals, the net moment's fall with pressure was within 12% of the measured one in two of them, but three times too small in YFe₂, and in 29 crystals whose d ln m/d ln V was 1 or more, another meta-GGA found no magnetic order in half, and typically differed by a factor of two in the rest."}, "notes": ["The remaining notes are on the crystal's structure and ground state.", "r²SCAN+U can choose the wrong magnetic order, or give one to a crystal that really has none."], "caution": "The crystal's structure or ground state is in some doubt; see the notes after the results.", "values": {"log_moment_slope_with_log_volume": 0.07, "hydrostatic_bulk_modulus_GPa": 27.1}, "structure": {"cell": {"a": 5.319, "b": 5.44, "c": 7.556, "alpha": 97.35, "beta": 107.88, "gamma": 107.09}, "sites": [["Ag", "2i", 0.2445, 0.4941, 0.7475], ["Mn", "1a", 0, 0, 0], ["Mn", "1f", 0.5, 0, 0.5], ["F", "2i", 0.1786, 0.8254, 0.889], ["F", "2i", 0.2287, -0.003, 0.2388], ["F", "2i", 0.2548, 0.3175, 0.011], ["F", "2i", 0.2568, 0.671, 0.4911], ["F", "2i", 0.3149, 0.158, 0.6196]], "relaxed_in": "r²SCAN+U (U = 1.7 eV on Mn)", "starting_structure": "a calculated one from the Alexandria database"}, "ground_state": {"method": "r²SCAN+U", "program": "dft", "energy_above_hull_meV_per_atom": 1, "magnetic_order": "ferrimagnetic"}, "notes_on_the_results": {"notes": ["With 2% less and more volume (steps of 0.02 in ln V), and the shape and atoms relaxed, in the same magnetic order, the pressure changes by +0.58 and −0.51 GPa, which is a bulk modulus of 27.1 GPa. Each 1% of volume changes a by 0.59%, b by 0.31% and c by 0.15%, and the angles too.", "The integral of the spin density's size, which is 0.60 μB per atom, changes by −0.16% when squeezed and by +0.14% when stretched, so d ln m/d ln V is 0.07. The net moment doesn't change.", "The remaining notes are on the crystal's structure and ground state.", "The crystal comes out as a metal with its U, which suits insulators: a U favours moments, and an order of charges or orbitals that would open a gap can be missed."]}, "run_times": {"this_property": ["r²SCAN+U relaxation in a fixed cell, 11 runs (14 atoms, 540 k-points, spin-polarised): from 62 s (2 steps) to 3.8 min (7 steps) on 16 vCPUs (AMD EPYC), summing to 25 min."]}}